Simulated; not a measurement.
{"formula": "Sr2ZnP2", "space_group": "Ibam", "property": "lattice thermal conductivity", "of": {"temperature_K": 300}, "method": {"name": "the phonons' Boltzmann equation with three-phonon, four-phonon and isotope scattering, and wave-like tunnelling between branches, on forces from r²SCAN+rVV10", "program": "The DFT code, phono3py 4.13 and FourPhonon 1.3, with our own scripts for the force constants", "known_error": "In our test of r²SCAN near 300 K on 44 crystals that are bonded in three dimensions, it lay typically 13% above single crystals' measured values and 50% above polycrystals', and one in ten was off by a factor of 2."}, "notes": ["The crystal is taken as perfectly ordered, and any mixing of its elements on one kind of site, as in a solid solution, would usually lower the conductivity, and greatly if their masses differ widely.", "The conductivity is a mean over directions, for the perfect lattice as it is at 0 K, whether or not that survives to this temperature.", "The force constants were fitted to the forces in 128 randomly displaced supercells, with Born charges found by perturbation theory with r²SCAN.", "The strongest bonds set the cubic forces' share, which says little of a loosely held atom.", "The carriers' medians are weighted by the heat that each mode carries, and that of the free path needn't be the product of the other two. These medians follow whichever modes still carry the heat, so more scattering can raise them.", "Branches are counted from the lowest at each wavevector.", "The phonons' mesh has 990 wavevectors, and a listed mode's share of the heat is that of all its equivalent wavevectors together. The modes nearest Γ also stand for the longer waves that the mesh misses, so their shares, and those of the lowest frequencies, depend on the mesh.", "Tunnelling between branches is in the conductivity, and is left out of the shares of the heat and of the medians.", "Wavevectors q are in the reciprocal axes of the conventional cell. After ≡ comes the shortest equivalent one."], "caution": "The crystal's structure or ground state is in some doubt; see the notes after the results.", "structure": {"cell": {"a": 6.443, "b": 12.456, "c": 6.173}, "sites": [["Sr", "8j", 0.1912, 0.3594, 0], ["Zn", "4a", 0, 0, 0.25], ["P", "8j", 0.2089, 0.1109, 0]], "relaxed_in": "r²SCAN+rVV10", "starting_structure": "a calculated one from the Open Quantum Materials Database"}, "values": {"conductivity_W_per_m_K": 2.9, "conductivity_by_axis_W_per_m_K": {"a": 3.0, "b": 2.6, "c": 3.1}, "isotopically_pure_conductivity_W_per_m_K": 2.9, "conductivity_in_100_nm_grains_W_per_m_K": 1.9, "conductivity_by_axis_within_one_100_nm_grain_W_per_m_K": {"a": 2.0, "b": 1.5, "c": 2.2}, "frequency_below_which_heat_is_carried_in_100_nm_grains_cm-1": {"50%": 56, "90%": 148}, "percent_of_heat_by_the_lowest_three_branches_in_100_nm_grains": 68, "lattice_thermal_diffusivity_mm2_per_s": 1.8, "isochoric_heat_capacity_MJ_per_m3_K": 1.58, "heat_carriers": {"median_free_path_nm": 41, "median_speed_km_per_s": 2.5, "median_lifetime_ps": 14, "percent_of_heat_capacity_that_carries_half_the_heat": 0.71}, "frequency_below_which_heat_is_carried_cm-1": {"50%": 45, "90%": 121}, "percent_of_heat_by_frequency_cm-1": {"0 to 20": 11, "20 to 40": 35, "40 to 60": 24, "60 to 80": 10, "80 to 100": 6, "100 to 120": 4, "120 to 140": 3, "140 to 160": 2, "160 to 180": 2, "over 180": 3}, "percent_of_heat_by_branch": {"1": 24, "2": 26, "3": 28, "4": 1, "5": 2, "6": 1, "7 to 30": 17}, "modes_that_carry_the_most_heat": [{"branch": 3, "at": "q = (1/9, 1/5, 0)", "equivalent_wavevectors": 4, "frequency_cm-1": 39, "speed_km_per_s": 4.8, "lifetime_ps": 35, "percent_of_heat": 3.2}, {"branch": 3, "at": "q = (1/9, 1/5, 1/11)", "equivalent_wavevectors": 8, "frequency_cm-1": 45, "speed_km_per_s": 4.7, "lifetime_ps": 19, "percent_of_heat": 2.9}, {"branch": 3, "at": "q = (0, 1/5, 1/11)", "equivalent_wavevectors": 4, "frequency_cm-1": 34, "speed_km_per_s": 4.6, "lifetime_ps": 36, "percent_of_heat": 2.8}, {"branch": 2, "at": "q = (0, 1/5, 0)", "equivalent_wavevectors": 2, "frequency_cm-1": 15, "speed_km_per_s": 2.7, "lifetime_ps": 150, "percent_of_heat": 2.5}, {"branch": 3, "at": "q = (0, 1/5, 0)", "equivalent_wavevectors": 2, "frequency_cm-1": 27, "speed_km_per_s": 5.0, "lifetime_ps": 40, "percent_of_heat": 2.2}, {"branch": 3, "at": "q = (1/9, 0, 1/11)", "equivalent_wavevectors": 4, "frequency_cm-1": 37, "speed_km_per_s": 4.8, "lifetime_ps": 24, "percent_of_heat": 2.2}, {"branch": 3, "at": "q = (1/9, 0, 0)", "equivalent_wavevectors": 2, "frequency_cm-1": 27, "speed_km_per_s": 4.6, "lifetime_ps": 40, "percent_of_heat": 2.2}, {"branch": 1, "at": "q = (1/9, 0, 0)", "equivalent_wavevectors": 2, "frequency_cm-1": 16, "speed_km_per_s": 2.8, "lifetime_ps": 110, "percent_of_heat": 2.1}], "heat_capacity_weighted_anharmonic_linewidth_percent_of_frequency": 2.4, "cubic_forces_at_classical_thermal_displacements_percent_of_harmonic": 19, "four_phonon_percent_of_heat_carrying_phonons_scattering": 6, "tunnelling_percent_of_conductivity": 6}, "ground_state": {"method": "r²SCAN+rVV10", "program": "dft", "energy_above_hull_meV_per_atom": 0, "magnetic_order": "none"}, "notes_on_the_results": {"notes": ["The conductivity would be 6% higher without four-phonon scattering, and 1% lower in the relaxation-time approximation.", "Our own correction for the longest sound waves, which phono3py's mesh samples poorly, gives 13% of the conductivity.", "The grains' walls are taken to scatter every phonon. The conductivity in grains includes 0.17 W/(m K) of tunnelling, which was calculated again with the walls' scattering added to the modes' widths. The values by axis within one grain include tunnelling.", "Tunnelling isn't calculated again for the mean values without four-phonon scattering and with one isotope of each element, but is held at 0.17 W/(m K).", "By the fitted force constants, the lowest optical mode at Γ is 87 cm⁻¹, moving the atoms mostly along c, with 86% of its kinetic energy on Sr and 14% on Zn; and the lowest mode of the waves that double the cell, at the zone-boundary point q = (0, 0, 1) ≡ (0, 1, 0), is 51 cm⁻¹, moving the atoms mostly along c, with 52% of its kinetic energy on Sr, 29% on Zn and 19% on P. A mode can be low because its atoms are heavy, so these shares needn't show which atom is held most loosely.", "A separate calculation of its harmonic spectrum, by frozen waves, found no imaginary mode at its own wavevectors.", "The remaining notes are on the crystal's structure and ground state.", "At its size, the gap in r²SCAN+rVV10 is typically 20 to 40% too narrow, by our tests, and can be under half the real one."]}, "run_times": {"this_property": ["Drawing of randomly displaced supercells: 2 s on 4 vCPUs (AMD EPYC).", "r²SCAN+rVV10 single point, 132 runs: from 5 s (40 atoms, 2×2×2 k-mesh) to 22 s (50 atoms, 16 k-points) on 16 vCPUs, summing to 23 min.", "r²SCAN DFPT permittivity and Born charges with their ground state (10 atoms, 96 k-points, further k-points of its own for the field's response): 22 s on 16 vCPUs (AMD EPYC).", "phono3py and FourPhonon, phonon Boltzmann transport with three-phonon scattering and randomly sampled four-phonon processes, after a fit of force constants to given forces (10 atoms, 990 three-phonon q-points): 5.3 min on 16 vCPUs (AMD EPYC).", "Together these used 7.7 vCPU-hours."]}}